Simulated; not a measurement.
{"material": "amorphous Sm₂O₃ on 4H-SiC", "family": "amorphous insulators on GaN and silicon carbide", "design": {"channel": "4H-SiC", "host": "Sm", "guest": null, "share": 0.4, "nitrogen": 0}, "what": "one periodic stack of partly crystallised Sm₂O₃ and 4H-SiC(0001), with two interfaces", "formula": "Sm36C120H24O66Si120", "method": "Quenched from the melt with the learned potential PET-MAD, and partly relaxed in r²SCAN (our DFT code) with the channel's inner planes held. The barriers use this stack's line-up, HSE06 edges for the channel, and dielectric-dependent PBE0 edges for the vibrating glass. The channel is two mirrored halves, whose backs are capped with hydrogen and face each other across a gap.", "check_against_measurements": {"summary": "Barriers for holes were compared with 18 photoemission values from three groups, mostly of simple oxides on GaN. A change of insulator within one group's values was 0.63 eV off, against 1.03 eV for predicting no change, but among the metal oxides alone it was hardly better than predicting no change. Barriers for electrons failed the same check (1.6 eV off, no better than no change), and oxynitrides, the interface's own dipole and the other properties are unchecked.", "properties": {"barrier for holes": {"bar": "missed, with an error in a change of 0.63 eV, where 0.5 was allowed and predicting no change gives 1.03", "least_change_taken_as_resolved": "0.65 eV"}}, "failed": {"barrier for electrons": "an error in a change of 1.63 eV, against a bar of 0.50 and 1.60 for predicting no change"}}, "known_limit": "Against 12 measured cases on GaN and SiC, ten of this method's conduction edges were within about 0.8 eV, as often high as low. MgO's was about 3 eV too low, and that of an oxide of Al and Ti 1.5 eV too high. So a change in the barrier for electrons between insulators was no better than predicting none. Where our DFT code holds a lanthanide's 4f shell in the core, it uses pslibrary's PAW files with an added f projector. That projector was set by agreement with VASP, so a repeat in VASP isn't wholly independent.", "caveats": ["The learned potential treated Sm as Y. DFT has Sm with its 4f shell in the core, so the edges leave out any 4f levels.", "By our own rule, a cell is partly crystallised if its cations' strongest Bragg peak is over half a perfect crystal's. Glassy ones have 0.15 to 0.4 of it, and some lie between.", "The hybrid's gaps of these glasses can miss those of real films by about 2 eV either way. Silica's is 9.9 eV against a measured 8.9 (Afanas'ev and Stesmans, 2000), and MgO's barriers on GaN are 2.3 eV for holes and 0.1 for electrons, against a measured 1.2 and 2.8 (Supardan and colleagues, 2019)."], "caution": "Some of these results are doubtful; see the notes after them.", "quench_ps": 13.8, "partly_crystallised": true, "strongest_bragg_peak_of_the_cations": 0.686, "barriers_ev": {"electrons": -0.46, "holes": 2.335}, "r2scan_gap_at_one_k_point_ev": 1.343, "largest_force_left_ev_angstrom": 0.351, "structure_from_learned_potential": {"lattice_angstrom": [[9.228, 5.328, 0.0], [-9.228, 5.328, 0.0], [0.0, 0.0, 44.91]], "sites_fractional": [["Si", 0.0023, 0.5096, 0.6114], ["Si", 0.1714, 0.8415, 0.6105], ["Si", 0.0001, 0.006, 0.6116], ["Si", 0.1723, 0.3397, 0.6098], ["Si", 0.3367, 0.6742, 0.6104], ["Si", 0.3367, 0.1725, 0.6107], ["Si", 0.5015, 0.5025, 0.6097], ["Si", 0.6658, 0.8368, 0.6097], ["Si", 0.5041, 0.0063, 0.6088], ["Si", 0.6699, 0.3367, 0.61], ["Si", 0.8321, 0.671, 0.6118], ["Si", 0.8383, 0.1729, 0.6105], ["C", 0.1691, 0.6727, 0.5967], ["C", 0.3363, 0.0057, 0.596], ["C", 0.1681, 0.1706, 0.5965], ["C", 0.3367, 0.5065, 0.5962], ["C", 0.5007, 0.8378, 0.5955], ["C", 0.5032, 0.337, 0.5961], ["C", 0.6678, 0.6698, 0.5964], ["C", 0.8344, 0.0046, 0.5966], ["C", 0.6717, 0.1717, 0.5959], ["C", 0.8352, 0.5059, 0.5969], ["C", 0.0007, 0.8374, 0.5977], ["C", 0.0039, 0.3411, 0.5971], ["Si", 0.1669, 0.6675, 0.5544], ["Si", 0.3335, 0.0009, 0.5541], ["Si", 0.1666, 0.167, 0.5545], ["Si", 0.3339, 0.5011, 0.5541], ["Si", 0.4998, 0.8338, 0.5539], ["Si", 0.5004, 0.3338, 0.5542], ["Si", 0.6671, 0.667, 0.5543], ["Si", 0.8337, 0.001, 0.5544], ["Si", 0.6677, 0.1675, 0.554], ["Si", 0.8337, 0.5013, 0.5545], ["Si", 0.9998, 0.8339, 0.5549], ["Si", 0.0005, 0.3347, 0.5546], ["C", 0.1667, 0.5, 0.5402], ["C", 0.3333, 0.8333, 0.5402], ["C", 0.1667, 1.0, 0.5402], ["C", 0.3333, 0.3333, 0.5402], ["C", 0.5, 0.6667, 0.5402], ["C", 0.5, 0.1667, 0.5402], ["C", 0.6667, 0.5, 0.5402], ["C", 0.8333, 0.8333, 0.5402], ["C", 0.6667, 1.0, 0.5402], ["C", 0.8333, 0.3333, 0.5402], ["C", 0.0, 0.6667, 0.5402], ["C", 0.0, 0.1667, 0.5402], ["Si", 0.1667, 0.5, 0.4981], ["Si", 0.3333, 0.8333, 0.4981], ["Si", 0.1667, 1.0, 0.4981], ["Si", 0.3333, 0.3333, 0.4981], ["Si", 0.5, 0.6667, 0.4981], ["Si", 0.5, 0.1667, 0.4981], ["Si", 0.6667, 0.5, 0.4981], ["Si", 0.8333, 0.8333, 0.4981], ["Si", 0.6667, 1.0, 0.4981], ["Si", 0.8333, 0.3333, 0.4981], ["Si", 0.0, 0.6667, 0.4981], ["Si", 0.0, 0.1667, 0.4981], ["C", 0.1667, 0.6667, 0.484], ["C", 0.3333, 0.0, 0.484], ["C", 0.1667, 0.1667, 0.484], ["C", 0.3333, 0.5, 0.484], ["C", 0.5, 0.8333, 0.484], ["C", 0.5, 0.3333, 0.484], ["C", 0.6667, 0.6667, 0.484], ["C", 0.8333, 0.0, 0.484], ["C", 0.6667, 0.1667, 0.484], ["C", 0.8333, 0.5, 0.484], ["C", 0.0, 0.8333, 0.484], ["C", 0.0, 0.3333, 0.484], ["Si", 0.1667, 0.6667, 0.442], ["Si", 0.3333, 0.0, 0.442], ["Si", 0.1667, 0.1667, 0.442], ["Si", 0.3333, 0.5, 0.442], ["Si", 0.5, 0.8333, 0.442], ["Si", 0.5, 0.3333, 0.442], ["Si", 0.6667, 0.6667, 0.442], ["Si", 0.8333, 0.0, 0.442], ["Si", 0.6667, 0.1667, 0.442], ["Si", 0.8333, 0.5, 0.442], ["Si", 0.0, 0.8333, 0.442], ["Si", 0.0, 0.3333, 0.442], ["C", 1.0, 0.5, 0.4281], ["C", 0.1667, 0.8333, 0.4281], ["C", 0.0, 0.0, 0.4281], ["C", 0.1667, 0.3333, 0.4281], ["C", 0.3333, 0.6667, 0.4281], ["C", 0.3333, 0.1667, 0.4281], ["C", 0.5, 0.5, 0.4281], ["C", 0.6667, 0.8333, 0.4281], ["C", 0.5, 1.0, 0.4281], ["C", 0.6667, 0.3333, 0.4281], ["C", 0.8333, 0.6667, 0.4281], ["C", 0.8333, 0.1667, 0.4281], ["Si", 1.0, 0.5, 0.3859], ["Si", 0.1667, 0.8333, 0.3859], ["Si", 0.0, 0.0, 0.3859], ["Si", 0.1667, 0.3333, 0.3859], ["Si", 0.3333, 0.6667, 0.3859], ["Si", 0.3333, 0.1667, 0.3859], ["Si", 0.5, 0.5, 0.3859], ["Si", 0.6667, 0.8333, 0.3859], ["Si", 0.5, 1.0, 0.3859], ["Si", 0.6667, 0.3333, 0.3859], ["Si", 0.8333, 0.6667, 0.3859], ["Si", 0.8333, 0.1667, 0.3859], ["C", 0.1667, 0.6667, 0.3719], ["C", 0.3333, 0.0, 0.3719], ["C", 0.1667, 0.1667, 0.3719], ["C", 0.3333, 0.5, 0.3719], ["C", 0.5, 0.8333, 0.3719], ["C", 0.5, 0.3333, 0.3719], ["C", 0.6667, 0.6667, 0.3719], ["C", 0.8333, 0.0, 0.3719], ["C", 0.6667, 0.1667, 0.3719], ["C", 0.8333, 0.5, 0.3719], ["C", 0.0, 0.8333, 0.3719], ["C", 0.0, 0.3333, 0.3719], ["H", 0.1667, 0.6667, 0.3481], ["H", 0.3333, 0.0, 0.3481], ["H", 0.1667, 0.1667, 0.3481], ["H", 0.3333, 0.5, 0.3481], ["H", 0.5, 0.8333, 0.3481], ["H", 0.5, 0.3333, 0.3481], ["H", 0.6667, 0.6667, 0.3481], ["H", 0.8333, 0.0, 0.3481], ["H", 0.6667, 0.1667, 0.3481], ["H", 0.8333, 0.5, 0.3481], ["H", 0.0, 0.8333, 0.3481], ["H", 0.0, 0.3333, 0.3481], ["Si", 0.0046, 0.506, 0.9999], ["Si", 0.1737, 0.8368, 0.9994], ["Si", 0.997, 0.0007, 0.9985], ["Si", 0.1688, 0.3362, 0.999], ["Si", 0.3344, 0.6692, 0.0], ["Si", 0.3307, 0.1607, 0.9985], ["Si", 0.4983, 0.4999, 0.999], ["Si", 0.6617, 0.8274, 0.0001], ["Si", 0.5041, 0.9999, 0.0009], ["Si", 0.6678, 0.3336, 0.0085], ["Si", 0.8309, 0.6661, 0.9976], ["Si", 0.8401, 0.1746, 0.999], ["C", 0.1679, 0.6691, 0.0146], ["C", 0.3373, 0.0019, 0.0144], ["C", 0.167, 0.1669, 0.0129], ["C", 0.3343, 0.5004, 0.0139], ["C", 0.5002, 0.8334, 0.015], ["C", 0.4982, 0.3314, 0.0131], ["C", 0.6662, 0.6632, 0.0138], ["C", 0.831, 0.0016, 0.013], ["C", 0.6714, 0.1687, 0.0146], ["C", 0.8348, 0.5022, 0.0139], ["C", 1.0, 0.8331, 0.0121], ["C", 0.0034, 0.338, 0.0137], ["Si", 0.1672, 0.6672, 0.0561], ["Si", 0.3332, 0.9998, 0.056], ["Si", 0.1664, 0.1663, 0.0553], ["Si", 0.3335, 0.5003, 0.0557], ["Si", 0.4996, 0.8328, 0.0563], ["Si", 0.4986, 0.3329, 0.0565], ["Si", 0.6667, 0.6664, 0.0557], ["Si", 0.8332, 0.0004, 0.0554], ["Si", 0.6678, 0.1662, 0.0571], ["Si", 0.8345, 0.5015, 0.0567], ["Si", 0.9997, 0.8335, 0.055], ["Si", 0.0012, 0.3341, 0.0558], ["C", 0.1667, 0.5, 0.07], ["C", 0.3333, 0.8333, 0.07], ["C", 0.1667, 1.0, 0.07], ["C", 0.3333, 0.3333, 0.07], ["C", 0.5, 0.6667, 0.07], ["C", 0.5, 0.1667, 0.07], ["C", 0.6667, 0.5, 0.07], ["C", 0.8333, 0.8333, 0.07], ["C", 0.6667, 1.0, 0.07], ["C", 0.8333, 0.3333, 0.07], ["C", 0.0, 0.6667, 0.07], ["C", 0.0, 0.1667, 0.07], ["Si", 0.1667, 0.5, 0.1121], ["Si", 0.3333, 0.8333, 0.1121], ["Si", 0.1667, 1.0, 0.1121], ["Si", 0.3333, 0.3333, 0.1121], ["Si", 0.5, 0.6667, 0.1121], ["Si", 0.5, 0.1667, 0.1121], ["Si", 0.6667, 0.5, 0.1121], ["Si", 0.8333, 0.8333, 0.1121], ["Si", 0.6667, 1.0, 0.1121], ["Si", 0.8333, 0.3333, 0.1121], ["Si", 0.0, 0.6667, 0.1121], ["Si", 0.0, 0.1667, 0.1121], ["C", 0.1667, 0.6667, 0.1262], ["C", 0.3333, 0.0, 0.1262], ["C", 0.1667, 0.1667, 0.1262], ["C", 0.3333, 0.5, 0.1262], ["C", 0.5, 0.8333, 0.1262], ["C", 0.5, 0.3333, 0.1262], ["C", 0.6667, 0.6667, 0.1262], ["C", 0.8333, 0.0, 0.1262], ["C", 0.6667, 0.1667, 0.1262], ["C", 0.8333, 0.5, 0.1262], ["C", 0.0, 0.8333, 0.1262], ["C", 0.0, 0.3333, 0.1262], ["Si", 0.1667, 0.6667, 0.1682], ["Si", 0.3333, 0.0, 0.1682], ["Si", 0.1667, 0.1667, 0.1682], ["Si", 0.3333, 0.5, 0.1682], ["Si", 0.5, 0.8333, 0.1682], ["Si", 0.5, 0.3333, 0.1682], ["Si", 0.6667, 0.6667, 0.1682], ["Si", 0.8333, 0.0, 0.1682], ["Si", 0.6667, 0.1667, 0.1682], ["Si", 0.8333, 0.5, 0.1682], ["Si", 0.0, 0.8333, 0.1682], ["Si", 0.0, 0.3333, 0.1682], ["C", 1.0, 0.5, 0.1821], ["C", 0.1667, 0.8333, 0.1821], ["C", 0.0, 0.0, 0.1821], ["C", 0.1667, 0.3333, 0.1821], ["C", 0.3333, 0.6667, 0.1821], ["C", 0.3333, 0.1667, 0.1821], ["C", 0.5, 0.5, 0.1821], ["C", 0.6667, 0.8333, 0.1821], ["C", 0.5, 1.0, 0.1821], ["C", 0.6667, 0.3333, 0.1821], ["C", 0.8333, 0.6667, 0.1821], ["C", 0.8333, 0.1667, 0.1821], ["Si", 1.0, 0.5, 0.2243], ["Si", 0.1667, 0.8333, 0.2243], ["Si", 0.0, 0.0, 0.2243], ["Si", 0.1667, 0.3333, 0.2243], ["Si", 0.3333, 0.6667, 0.2243], ["Si", 0.3333, 0.1667, 0.2243], ["Si", 0.5, 0.5, 0.2243], ["Si", 0.6667, 0.8333, 0.2243], ["Si", 0.5, 1.0, 0.2243], ["Si", 0.6667, 0.3333, 0.2243], ["Si", 0.8333, 0.6667, 0.2243], ["Si", 0.8333, 0.1667, 0.2243], ["C", 0.1667, 0.6667, 0.2383], ["C", 0.3333, 0.0, 0.2383], ["C", 0.1667, 0.1667, 0.2383], ["C", 0.3333, 0.5, 0.2383], ["C", 0.5, 0.8333, 0.2383], ["C", 0.5, 0.3333, 0.2383], ["C", 0.6667, 0.6667, 0.2383], ["C", 0.8333, 0.0, 0.2383], ["C", 0.6667, 0.1667, 0.2383], ["C", 0.8333, 0.5, 0.2383], ["C", 0.0, 0.8333, 0.2383], ["C", 0.0, 0.3333, 0.2383], ["H", 0.1667, 0.6667, 0.2621], ["H", 0.3333, 0.0, 0.2621], ["H", 0.1667, 0.1667, 0.2621], ["H", 0.3333, 0.5, 0.2621], ["H", 0.5, 0.8333, 0.2621], ["H", 0.5, 0.3333, 0.2621], ["H", 0.6667, 0.6667, 0.2621], ["H", 0.8333, 0.0, 0.2621], ["H", 0.6667, 0.1667, 0.2621], ["H", 0.8333, 0.5, 0.2621], ["H", 0.0, 0.8333, 0.2621], ["H", 0.0, 0.3333, 0.2621], ["Sm", 0.6146, 0.4013, 0.8038], ["O", 0.9813, 0.9031, 0.7013], ["O", 0.2694, 0.7562, 0.8044], ["Sm", 0.3708, 0.5574, 0.9305], ["Sm", 0.0094, 0.7127, 0.6802], ["Sm", 0.0202, 0.3604, 0.675], ["Sm", 0.1215, 0.3311, 0.8607], ["O", 0.1813, 0.8481, 0.6473], ["O", 0.7766, 0.8488, 0.8522], ["O", 0.6089, 0.9969, 0.906], ["O", 0.767, 0.8436, 0.7548], ["O", 0.6879, 0.2204, 0.8415], ["O", 0.3007, 0.0202, 0.7036], ["O", 0.5647, 0.5959, 0.9054], ["O", 0.6222, 0.9572, 0.703], ["O", 0.5514, 0.5889, 0.8048], ["Sm", 0.3668, 0.5375, 0.6769], ["Sm", 0.1546, 0.1437, 0.9306], ["O", 0.8482, 0.1924, 0.9624], ["O", 0.3356, 0.6705, 0.9645], ["O", 0.0262, 0.7295, 0.8564], ["Sm", 0.428, 0.1593, 0.7414], ["O", 0.8243, 0.6461, 0.9615], ["Sm", 0.8197, 0.9375, 0.8065], ["O", 0.3495, 0.5834, 0.7557], ["Sm", 0.4504, 0.1933, 0.863], ["Sm", 0.6465, 0.4708, 0.6787], ["O", 0.2081, 0.1485, 0.7546], ["Sm", 0.6722, 0.1628, 0.6778], ["O", 0.8482, 0.1865, 0.6475], ["Sm", 0.0076, 0.9242, 0.7488], ["O", 0.3379, 0.177, 0.6467], ["O", 0.0681, 0.4918, 0.838], ["O", 0.1686, 0.6232, 0.9083], ["Sm", 0.8103, 0.4126, 0.74], ["O", 0.8348, 0.5691, 0.7072], ["Sm", 0.7565, 0.0867, 0.8687], ["O", 0.1946, 0.8462, 0.9636], ["O", 0.8236, 0.6662, 0.6491], ["Sm", 0.7609, 0.9872, 0.937], ["O", 0.1979, 0.3577, 0.9068], ["O", 0.5764, 0.6273, 0.7017], ["Sm", 0.5872, 0.63, 0.8578], ["O", 0.5289, 0.0147, 0.9656], ["Sm", 0.1993, 0.1533, 0.8059], ["Sm", 0.9032, 0.308, 0.8027], ["Sm", 0.7567, 0.8552, 0.6854], ["O", 0.0238, 0.9215, 0.805], ["O", 0.9355, 0.1474, 0.8333], ["Sm", 0.8534, 0.4599, 0.8622], ["O", 0.4319, 0.9615, 0.7561], ["O", 0.2134, 0.1599, 0.8558], ["O", 0.511, 0.0126, 0.6452], ["O", 0.6585, 0.8327, 0.6454], ["Sm", 0.6384, 0.4692, 0.9279], ["O", 0.6257, 0.94, 0.798], ["O", 0.5938, 0.4272, 0.7562], ["O", 0.6497, 0.8082, 0.9646], ["O", 0.3845, 0.9599, 0.8557], ["Sm", 0.2352, 0.7187, 0.8641], ["O", 0.1913, 0.3506, 0.8021], ["Sm", 0.1774, 0.1139, 0.6793], ["O", 0.9393, 0.0516, 0.9011], ["Sm", 0.4005, 0.0145, 0.9304], ["Sm", 0.4637, 0.993, 0.8076], ["O", 0.3274, 0.1506, 0.9622], ["O", 0.4907, 0.4852, 0.9628], ["Sm", 0.036, 0.7084, 0.8066], ["Sm", 0.6909, 0.0343, 0.7506], ["O", 0.4175, 0.181, 0.8065], ["O", 0.3418, 0.6828, 0.6473], ["O", 0.0609, 0.7601, 0.7582], ["Sm", 0.131, 0.3301, 0.7506], ["Sm", 0.0174, 0.9377, 0.869], ["O", 0.1832, 0.3496, 0.6465], ["O", 0.1666, 0.3396, 0.9624], ["O", 0.364, 0.6003, 0.8552], ["O", 0.6005, 0.2765, 0.708], ["O", 0.996, 0.0104, 0.6479], ["Sm", 0.3307, 0.5792, 0.8064], ["O", 0.4974, 0.4967, 0.6464], ["O", 0.193, 0.3389, 0.7031], ["O", 0.6742, 0.3329, 0.6465], ["Sm", 0.0298, 0.7069, 0.9314], ["O", 0.9169, 0.3048, 0.885], ["O", 0.8437, 0.5209, 0.9077], ["Sm", 0.5758, 0.6204, 0.7524], ["O", 0.6961, 0.2282, 0.7726], ["O", 0.1509, 0.9427, 0.9087], ["Sm", 0.3578, 0.8737, 0.678], ["O", 0.1975, 0.6752, 0.7017], ["O", 0.0036, 0.522, 0.6483], ["Sm", 0.2401, 0.7228, 0.7494], ["O", 0.9864, 0.0075, 0.9623], ["O", 0.8633, 0.2712, 0.7111], ["O", 0.8444, 0.4983, 0.8081], ["O", 0.6152, 0.4372, 0.8541], ["O", 0.0312, 0.4637, 0.7637], ["Sm", 0.0131, 0.3805, 0.9295], ["O", 0.9241, 0.139, 0.7699], ["O", 0.0018, 0.5188, 0.9639], ["O", 0.4885, 0.2335, 0.9098]]}, "structure_after_r2scan": {"lattice_angstrom": [[9.228, 5.328, 0.0], [-9.228, 5.328, 0.0], [0.0, 0.0, 44.91]], "sites_fractional": [["Si", 0.0014, 0.5061, 0.6095], ["Si", 0.1676, 0.8377, 0.6104], ["Si", 0.9981, 0.0015, 0.6098], ["Si", 0.1687, 0.3381, 0.6091], ["Si", 0.3359, 0.6697, 0.6096], ["Si", 0.3372, 0.1731, 0.6117], ["Si", 0.5031, 0.5047, 0.6098], ["Si", 0.6678, 0.8446, 0.6086], ["Si", 0.4964, 0.9998, 0.6081], ["Si", 0.6713, 0.3304, 0.6093], ["Si", 0.8305, 0.6674, 0.6104], ["Si", 0.8402, 0.1716, 0.608], ["C", 0.1693, 0.6715, 0.5964], ["C", 0.3321, 0.0049, 0.5962], ["C", 0.1684, 0.1694, 0.5969], ["C", 0.3361, 0.5031, 0.5958], ["C", 0.4984, 0.8352, 0.5948], ["C", 0.5043, 0.3367, 0.5969], ["C", 0.6677, 0.6732, 0.5965], ["C", 0.8366, 0.0048, 0.5946], ["C", 0.6681, 0.1645, 0.5953], ["C", 0.8332, 0.5022, 0.596], ["C", 0.9992, 0.8337, 0.5966], ["C", 0.0034, 0.3401, 0.5953], ["Si", 0.1672, 0.6676, 0.5543], ["Si", 0.3325, 0.0009, 0.5542], ["Si", 0.1672, 0.1669, 0.5546], ["Si", 0.3339, 0.5006, 0.554], ["Si", 0.4994, 0.8332, 0.5535], ["Si", 0.5004, 0.3336, 0.5545], ["Si", 0.6669, 0.6678, 0.5543], ["Si", 0.834, 0.0008, 0.5535], ["Si", 0.6668, 0.1659, 0.5537], ["Si", 0.8332, 0.5005, 0.5541], ["Si", 0.9997, 0.833, 0.5544], ["Si", 0.0007, 0.3346, 0.5537], ["C", 0.1667, 0.5, 0.5402], ["C", 0.3333, 0.8333, 0.5402], ["C", 0.1667, 1.0, 0.5402], ["C", 0.3333, 0.3333, 0.5402], ["C", 0.5, 0.6667, 0.5402], ["C", 0.5, 0.1667, 0.5402], ["C", 0.6667, 0.5, 0.5402], ["C", 0.8333, 0.8333, 0.5402], ["C", 0.6667, 1.0, 0.5402], ["C", 0.8333, 0.3333, 0.5402], ["C", 0.0, 0.6667, 0.5402], ["C", 0.0, 0.1667, 0.5402], ["Si", 0.1667, 0.5, 0.4981], ["Si", 0.3333, 0.8333, 0.4981], ["Si", 0.1667, 1.0, 0.4981], ["Si", 0.3333, 0.3333, 0.4981], ["Si", 0.5, 0.6667, 0.4981], ["Si", 0.5, 0.1667, 0.4981], ["Si", 0.6667, 0.5, 0.4981], ["Si", 0.8333, 0.8333, 0.4981], ["Si", 0.6667, 1.0, 0.4981], ["Si", 0.8333, 0.3333, 0.4981], ["Si", 0.0, 0.6667, 0.4981], ["Si", 0.0, 0.1667, 0.4981], ["C", 0.1667, 0.6667, 0.484], ["C", 0.3333, 0.0, 0.484], ["C", 0.1667, 0.1667, 0.484], ["C", 0.3333, 0.5, 0.484], ["C", 0.5, 0.8333, 0.484], ["C", 0.5, 0.3333, 0.484], ["C", 0.6667, 0.6667, 0.484], ["C", 0.8333, 0.0, 0.484], ["C", 0.6667, 0.1667, 0.484], ["C", 0.8333, 0.5, 0.484], ["C", 0.0, 0.8333, 0.484], ["C", 0.0, 0.3333, 0.484], ["Si", 0.1667, 0.6667, 0.442], ["Si", 0.3333, 0.0, 0.442], ["Si", 0.1667, 0.1667, 0.442], ["Si", 0.3333, 0.5, 0.442], ["Si", 0.5, 0.8333, 0.442], ["Si", 0.5, 0.3333, 0.442], ["Si", 0.6667, 0.6667, 0.442], ["Si", 0.8333, 0.0, 0.442], ["Si", 0.6667, 0.1667, 0.442], ["Si", 0.8333, 0.5, 0.442], ["Si", 0.0, 0.8333, 0.442], ["Si", 0.0, 0.3333, 0.442], ["C", 1.0, 0.5, 0.4281], ["C", 0.1667, 0.8333, 0.4281], ["C", 0.0, 0.0, 0.4281], ["C", 0.1667, 0.3333, 0.4281], ["C", 0.3333, 0.6667, 0.4281], ["C", 0.3333, 0.1667, 0.4281], ["C", 0.5, 0.5, 0.4281], ["C", 0.6667, 0.8333, 0.4281], ["C", 0.5, 1.0, 0.4281], ["C", 0.6667, 0.3333, 0.4281], ["C", 0.8333, 0.6667, 0.4281], ["C", 0.8333, 0.1667, 0.4281], ["Si", 1.0, 0.5, 0.3859], ["Si", 0.1667, 0.8333, 0.3859], ["Si", 0.0, 0.0, 0.3859], ["Si", 0.1667, 0.3333, 0.3859], ["Si", 0.3333, 0.6667, 0.3859], ["Si", 0.3333, 0.1667, 0.3859], ["Si", 0.5, 0.5, 0.3859], ["Si", 0.6667, 0.8333, 0.3859], ["Si", 0.5, 1.0, 0.3859], ["Si", 0.6667, 0.3333, 0.3859], ["Si", 0.8333, 0.6667, 0.3859], ["Si", 0.8333, 0.1667, 0.3859], ["C", 0.1667, 0.6667, 0.3719], ["C", 0.3333, 0.0, 0.3719], ["C", 0.1667, 0.1667, 0.3719], ["C", 0.3333, 0.5, 0.3719], ["C", 0.5, 0.8333, 0.3719], ["C", 0.5, 0.3333, 0.3719], ["C", 0.6667, 0.6667, 0.3719], ["C", 0.8333, 0.0, 0.3719], ["C", 0.6667, 0.1667, 0.3719], ["C", 0.8333, 0.5, 0.3719], ["C", 0.0, 0.8333, 0.3719], ["C", 0.0, 0.3333, 0.3719], ["H", 0.1667, 0.6667, 0.3481], ["H", 0.3333, 0.0, 0.3481], ["H", 0.1667, 0.1667, 0.3481], ["H", 0.3333, 0.5, 0.3481], ["H", 0.5, 0.8333, 0.3481], ["H", 0.5, 0.3333, 0.3481], ["H", 0.6667, 0.6667, 0.3481], ["H", 0.8333, 0.0, 0.3481], ["H", 0.6667, 0.1667, 0.3481], ["H", 0.8333, 0.5, 0.3481], ["H", 0.0, 0.8333, 0.3481], ["H", 0.0, 0.3333, 0.3481], ["Si", 0.0026, 0.5025, 0.001], ["Si", 0.1675, 0.8351, 0.9992], ["Si", 0.9989, 0.0008, 0.9992], ["Si", 0.1684, 0.3387, 0.9998], ["Si", 0.3354, 0.6737, 0.9992], ["Si", 0.3329, 0.1668, 0.9993], ["Si", 0.4995, 0.5015, 0.0008], ["Si", 0.6601, 0.8247, 0.0016], ["Si", 0.5028, 0.0024, 0.0006], ["Si", 0.6688, 0.3347, 0.0098], ["Si", 0.8287, 0.665, 0.999], ["Si", 0.8367, 0.1705, 0.0005], ["C", 0.1674, 0.6694, 0.0141], ["C", 0.3342, 0.0015, 0.0137], ["C", 0.1669, 0.1688, 0.0132], ["C", 0.3345, 0.5045, 0.014], ["C", 0.5001, 0.8358, 0.015], ["C", 0.4998, 0.3331, 0.0145], ["C", 0.6662, 0.6633, 0.0154], ["C", 0.8311, 0.9993, 0.0134], ["C", 0.6695, 0.1682, 0.0151], ["C", 0.8352, 0.5025, 0.0149], ["C", 0.9985, 0.8331, 0.0129], ["C", 0.001, 0.3353, 0.0146], ["Si", 0.1675, 0.6673, 0.0558], ["Si", 0.3325, 0.9994, 0.0556], ["Si", 0.1662, 0.1665, 0.0554], ["Si", 0.3335, 0.5017, 0.0557], ["Si", 0.4991, 0.8331, 0.0562], ["Si", 0.4992, 0.3331, 0.0572], ["Si", 0.6667, 0.6663, 0.0564], ["Si", 0.8333, 0.9999, 0.0556], ["Si", 0.6672, 0.166, 0.0574], ["Si", 0.8344, 0.5013, 0.0572], ["Si", 0.9994, 0.8334, 0.0553], ["Si", 0.0008, 0.3336, 0.0561], ["C", 0.1667, 0.5, 0.07], ["C", 0.3333, 0.8333, 0.07], ["C", 0.1667, 1.0, 0.07], ["C", 0.3333, 0.3333, 0.07], ["C", 0.5, 0.6667, 0.07], ["C", 0.5, 0.1667, 0.07], ["C", 0.6667, 0.5, 0.07], ["C", 0.8333, 0.8333, 0.07], ["C", 0.6667, 1.0, 0.07], ["C", 0.8333, 0.3333, 0.07], ["C", 0.0, 0.6667, 0.07], ["C", 0.0, 0.1667, 0.07], ["Si", 0.1667, 0.5, 0.1121], ["Si", 0.3333, 0.8333, 0.1121], ["Si", 0.1667, 1.0, 0.1121], ["Si", 0.3333, 0.3333, 0.1121], ["Si", 0.5, 0.6667, 0.1121], ["Si", 0.5, 0.1667, 0.1121], ["Si", 0.6667, 0.5, 0.1121], ["Si", 0.8333, 0.8333, 0.1121], ["Si", 0.6667, 1.0, 0.1121], ["Si", 0.8333, 0.3333, 0.1121], ["Si", 0.0, 0.6667, 0.1121], ["Si", 0.0, 0.1667, 0.1121], ["C", 0.1667, 0.6667, 0.1262], ["C", 0.3333, 0.0, 0.1262], ["C", 0.1667, 0.1667, 0.1262], ["C", 0.3333, 0.5, 0.1262], ["C", 0.5, 0.8333, 0.1262], ["C", 0.5, 0.3333, 0.1262], ["C", 0.6667, 0.6667, 0.1262], ["C", 0.8333, 0.0, 0.1262], ["C", 0.6667, 0.1667, 0.1262], ["C", 0.8333, 0.5, 0.1262], ["C", 0.0, 0.8333, 0.1262], ["C", 0.0, 0.3333, 0.1262], ["Si", 0.1667, 0.6667, 0.1682], ["Si", 0.3333, 0.0, 0.1682], ["Si", 0.1667, 0.1667, 0.1682], ["Si", 0.3333, 0.5, 0.1682], ["Si", 0.5, 0.8333, 0.1682], ["Si", 0.5, 0.3333, 0.1682], ["Si", 0.6667, 0.6667, 0.1682], ["Si", 0.8333, 0.0, 0.1682], ["Si", 0.6667, 0.1667, 0.1682], ["Si", 0.8333, 0.5, 0.1682], ["Si", 0.0, 0.8333, 0.1682], ["Si", 0.0, 0.3333, 0.1682], ["C", 1.0, 0.5, 0.1821], ["C", 0.1667, 0.8333, 0.1821], ["C", 0.0, 0.0, 0.1821], ["C", 0.1667, 0.3333, 0.1821], ["C", 0.3333, 0.6667, 0.1821], ["C", 0.3333, 0.1667, 0.1821], ["C", 0.5, 0.5, 0.1821], ["C", 0.6667, 0.8333, 0.1821], ["C", 0.5, 1.0, 0.1821], ["C", 0.6667, 0.3333, 0.1821], ["C", 0.8333, 0.6667, 0.1821], ["C", 0.8333, 0.1667, 0.1821], ["Si", 1.0, 0.5, 0.2243], ["Si", 0.1667, 0.8333, 0.2243], ["Si", 0.0, 0.0, 0.2243], ["Si", 0.1667, 0.3333, 0.2243], ["Si", 0.3333, 0.6667, 0.2243], ["Si", 0.3333, 0.1667, 0.2243], ["Si", 0.5, 0.5, 0.2243], ["Si", 0.6667, 0.8333, 0.2243], ["Si", 0.5, 1.0, 0.2243], ["Si", 0.6667, 0.3333, 0.2243], ["Si", 0.8333, 0.6667, 0.2243], ["Si", 0.8333, 0.1667, 0.2243], ["C", 0.1667, 0.6667, 0.2383], ["C", 0.3333, 0.0, 0.2383], ["C", 0.1667, 0.1667, 0.2383], ["C", 0.3333, 0.5, 0.2383], ["C", 0.5, 0.8333, 0.2383], ["C", 0.5, 0.3333, 0.2383], ["C", 0.6667, 0.6667, 0.2383], ["C", 0.8333, 0.0, 0.2383], ["C", 0.6667, 0.1667, 0.2383], ["C", 0.8333, 0.5, 0.2383], ["C", 0.0, 0.8333, 0.2383], ["C", 0.0, 0.3333, 0.2383], ["H", 0.1667, 0.6667, 0.2621], ["H", 0.3333, 0.0, 0.2621], ["H", 0.1667, 0.1667, 0.2621], ["H", 0.3333, 0.5, 0.2621], ["H", 0.5, 0.8333, 0.2621], ["H", 0.5, 0.3333, 0.2621], ["H", 0.6667, 0.6667, 0.2621], ["H", 0.8333, 0.0, 0.2621], ["H", 0.6667, 0.1667, 0.2621], ["H", 0.8333, 0.5, 0.2621], ["H", 0.0, 0.8333, 0.2621], ["H", 0.0, 0.3333, 0.2621], ["Sm", 0.5664, 0.3181, 0.8031], ["O", 0.9332, 0.8502, 0.6983], ["O", 0.2317, 0.6914, 0.8037], ["Sm", 0.3509, 0.5227, 0.9325], ["Sm", 0.9896, 0.6741, 0.6798], ["Sm", 0.0039, 0.3513, 0.6768], ["Sm", 0.0905, 0.2628, 0.8627], ["O", 0.1685, 0.8414, 0.6474], ["O", 0.7236, 0.7736, 0.8534], ["O", 0.5722, 0.8974, 0.9083], ["O", 0.7417, 0.7721, 0.753], ["O", 0.6512, 0.1288, 0.8383], ["O", 0.2108, 0.9092, 0.7097], ["O", 0.5232, 0.497, 0.9072], ["O", 0.5723, 0.8739, 0.7005], ["O", 0.5178, 0.512, 0.8055], ["Sm", 0.3394, 0.5054, 0.6786], ["Sm", 0.1669, 0.0882, 0.9273], ["O", 0.8376, 0.1772, 0.964], ["O", 0.3418, 0.6896, 0.9631], ["O", 0.9663, 0.6414, 0.858], ["Sm", 0.3911, 0.0878, 0.7429], ["O", 0.8178, 0.6408, 0.9633], ["Sm", 0.7722, 0.8444, 0.8045], ["O", 0.3087, 0.5095, 0.7535], ["Sm", 0.4009, 0.1056, 0.864], ["Sm", 0.583, 0.3745, 0.6789], ["O", 0.1745, 0.093, 0.7529], ["Sm", 0.6712, 0.0922, 0.6743], ["O", 0.8592, 0.1844, 0.6445], ["Sm", 0.9833, 0.8569, 0.7454], ["O", 0.3438, 0.1835, 0.6487], ["O", 0.023, 0.4225, 0.8396], ["O", 0.1594, 0.5855, 0.9116], ["Sm", 0.7881, 0.3596, 0.7423], ["O", 0.8088, 0.4753, 0.7002], ["Sm", 0.7132, 0.9917, 0.8684], ["O", 0.1721, 0.8389, 0.9627], ["O", 0.8186, 0.6605, 0.6473], ["Sm", 0.7713, 0.9682, 0.9385], ["O", 0.1729, 0.2982, 0.9089], ["O", 0.546, 0.5533, 0.7027], ["Sm", 0.5436, 0.546, 0.8599], ["O", 0.5263, 0.0205, 0.9651], ["Sm", 0.1444, 0.0816, 0.8045], ["Sm", 0.8704, 0.2291, 0.8042], ["Sm", 0.7141, 0.7634, 0.6783], ["O", 0.9859, 0.8371, 0.8051], ["O", 0.908, 0.0565, 0.8341], ["Sm", 0.8066, 0.3802, 0.8651], ["O", 0.397, 0.8854, 0.7535], ["O", 0.1861, 0.0996, 0.8557], ["O", 0.482, 0.9923, 0.6445], ["O", 0.6687, 0.8745, 0.6441], ["Sm", 0.5776, 0.3644, 0.935], ["O", 0.5632, 0.8204, 0.792], ["O", 0.5627, 0.3557, 0.7531], ["O", 0.6441, 0.7938, 0.9665], ["O", 0.3699, 0.883, 0.8561], ["Sm", 0.1942, 0.6527, 0.8648], ["O", 0.1424, 0.2862, 0.803], ["Sm", 0.1511, 0.066, 0.6788], ["O", 0.9171, 0.9797, 0.8999], ["Sm", 0.3784, 0.9027, 0.9299], ["Sm", 0.443, 0.927, 0.8064], ["O", 0.3443, 0.1796, 0.9633], ["O", 0.4912, 0.4817, 0.9652], ["Sm", 0.9925, 0.6205, 0.8054], ["Sm", 0.6584, 0.9599, 0.7471], ["O", 0.365, 0.0948, 0.8022], ["O", 0.3423, 0.6723, 0.6463], ["O", 0.992, 0.6561, 0.754], ["Sm", 0.0871, 0.2606, 0.7474], ["Sm", 0.9783, 0.8693, 0.8657], ["O", 0.1711, 0.3493, 0.6454], ["O", 0.1672, 0.3539, 0.9639], ["O", 0.3189, 0.5208, 0.8566], ["O", 0.5463, 0.1716, 0.7047], ["O", 0.9867, 0.9959, 0.6458], ["Sm", 0.2983, 0.5176, 0.8056], ["O", 0.5078, 0.5096, 0.6464], ["O", 0.1682, 0.282, 0.7005], ["O", 0.6799, 0.3088, 0.6451], ["Sm", 0.9901, 0.6645, 0.9317], ["O", 0.8735, 0.2209, 0.887], ["O", 0.8069, 0.4329, 0.914], ["Sm", 0.5419, 0.5545, 0.7522], ["O", 0.6493, 0.1441, 0.7722], ["O", 0.136, 0.8777, 0.9026], ["Sm", 0.3439, 0.8388, 0.6793], ["O", 0.1778, 0.5967, 0.6982], ["O", 0.0006, 0.5146, 0.6458], ["Sm", 0.2043, 0.6566, 0.7471], ["O", 0.9935, 0.0033, 0.9627], ["O", 0.8488, 0.2026, 0.7152], ["O", 0.7975, 0.41, 0.8053], ["O", 0.574, 0.3485, 0.8545], ["O", 0.0038, 0.4063, 0.7664], ["Sm", 0.9894, 0.3469, 0.9308], ["O", 0.889, 0.0578, 0.772], ["O", 0.9944, 0.505, 0.9652], ["O", 0.4317, 0.1395, 0.9114]]}, "definitions": "The barrier for holes is the channel's valence edge less the insulator's, and that for electrons is the insulator's conduction edge less the channel's. By our own rule, the glass's valence edge passes over one filled level for every 20 anions, which in oxides usually puts it 0.2 to 0.7 eV under the highest, and with nitrogen can put it further. Its conduction edge passes over up to as many empty levels that are spread over fewer than ten atoms.", "notes_on_the_results": {"caveats": ["Half or more of this design's stacks partly crystallised, so its mean barriers aren't those of a wholly amorphous insulator."]}, "run_times": ["r²SCAN and HSE06 on the channel's crystal in our DFT code (8 atoms): 8 s on 16 vCPUs (Intel Xeon).", "melt, quench and vibrations of the glass with PET-MAD, 6 runs (95 atoms): 1,280 to 1,773 s each on 4 vCPUs (AMD EPYC).", "r²SCAN relaxation of the glass in our DFT code, 6 runs (95 atoms): 160 to 521 s each on 16 vCPUs (AMD EPYC, Intel Xeon).", "levels of the glass in our DFT code, once with HSE06 and twice with dielectric-dependent PBE0, 6 runs (95 atoms): 225 to 435 s each on 16 vCPUs (AMD EPYC, Intel Xeon).", "melt and quench of the insulator on the channel with PET-MAD, 10 runs (270 atoms): 891 to 1,647 s each on 16 vCPUs (AMD EPYC, Intel Xeon).", "r²SCAN relaxation of the stack in our DFT code, 10 runs (366 atoms): 288 to 755 s each on 16 vCPUs (AMD EPYC, Intel Xeon)."]}